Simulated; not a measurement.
{"formula": "Ca11Fe2N10", "space_group": "Cm", "property": "relaxed structure and formation energy", "method": {"name": "r²SCAN", "program": "dft", "known_error": "On compounds other than oxides and halides in our tests, it missed measured formation enthalpies by 0.06 eV per atom and volumes by 1.6% on average. Its competing phases and elements may have used any of our builds. Put on one zero, their energies agreed within 0.13 meV per atom in nine of ten, but about one magnetic run in fifty ended in another state."}, "notes": ["The hull is built from a list of measured and predicted phases of these elements, in the same method. Most of those were relaxed by a learned potential and then loosely by DFT, which in a few left the potential's cell as it was.", "In our tests the cohesive energies of 22 transition metals missed by 0.4 eV per atom on average, and a compound carries its elements' errors in proportion.", "A label such as Ca1 counts that element's sites, in the structure's order.", "The formation energy is relative to fcc Ca, ferromagnetic bcc Fe and N₂ molecules.", "r²SCAN can choose the wrong magnetic order, or give one to a crystal that really has none."], "caution": "Some of these results are doubtful; see the notes after them.", "structure": {"cell": {"a": 6.299, "b": 10.379, "c": 12.312, "beta": 94.23}, "sites": [["Ca", "2a", 0, 0, 0], ["Ca", "2a", -0.201, 0, 0.6349], ["Ca", "2a", 0.2263, 0, 0.256], ["Ca", "4b", 0.2058, 0.2082, 0.5021], ["Ca", "4b", 0.3261, 0.3067, 0.2484], ["Ca", "4b", 0.4046, 0.1952, 1.0167], ["Ca", "4b", 0.2531, 0.1994, 0.7562], ["Fe", "2a", 0.6388, 0, 0.3856], ["Fe", "2a", 0.5814, 0, 0.8781], ["N", "2a", 0.3119, 0, 0.8886], ["N", "2a", 0.9039, 0, 0.3644], ["N", "4b", 0.1147, 0.1661, 0.1318], ["N", "4b", -0.0391, 0.1978, 0.6321], ["N", "4b", 0.2128, 0.3578, 0.9023], ["N", "4b", 0.5015, 0.1433, 0.3692]], "relaxed_in": "r²SCAN", "before_relaxation": {"source": "a calculated one from the Materials Project", "space_group": "Cm", "cell": {"a": 6.374, "b": 10.623, "c": 12.253, "beta": 90.34}, "sites": [["Ca", "2a", 0, 0, 0], ["Ca", "2a", 0.0092, 0, 0.7086], ["Ca", "2a", 0.1959, 0, 0.4516], ["Ca", "4b", 0.2973, 0.3039, 0.4716], ["Ca", "4b", 0.321, 0.2871, 0.2081], ["Ca", "4b", 0.3916, 0.1932, 0.9696], ["Ca", "4b", 0.4054, 0.1972, 0.7043], ["Fe", "2a", 0.5941, 0, 0.3391], ["Fe", "2a", 0.6116, 0, 0.8354], ["N", "2a", 0.3383, 0, 0.8366], ["N", "2a", 0.8587, 0, 0.3576], ["N", "4b", 0.0948, 0.187, 0.0812], ["N", "4b", 0.1035, 0.1663, 0.5897], ["N", "4b", 0.2448, 0.3592, 0.8299], ["N", "4b", 0.4716, 0.1454, 0.3529]]}}, "values": {"formation_energy_eV_per_atom": -0.892, "energy_above_hull_meV_per_atom": 38, "cohesive_energy_eV_per_atom": 4.38, "band_gap_eV": 0.81, "gap_is_direct": true, "least_direct_gap_eV": 0.81, "density_g_per_cm3": 2.87, "volume_Å3_per_atom": 17.45, "magnetic_order": "ferrimagnetic", "kind_of_order_is_decided_in_this_method": false, "net_moment_μB_per_formula_unit": 0.0, "dimensions_of_bonding": 3, "is_polar": true, "nearest_neighbours_Å": {"Fe–N": 1.71, "Ca–N": 2.29}, "neighbours": {"Ca1, Ca3, Ca5 and Ca6": "5 N at 2.36 to 2.67 Å [distorted CaN₅ square pyramid]", "Ca2": "2 N at 2.29 Å (127° apart)", "Ca4": "5 N (4 at 2.31 to 2.66 and 1 at 3.27 Å) and 3 Ca (1 at 3.12 and 2 at 3.27 Å) [1 more N at 3.73 Å]", "Ca7": "4 N at 2.30 to 2.64 Å [CaN₄, with angles of 92 to 134°; 1 more N at 3.35 Å]", "Fe1 and Fe2": "3 N at 1.71 to 1.72 Å [FeN₃, with angles of 117, 118, 119 and 120°]", "N1 and N6": "1 Fe at 1.71 to 1.72 Å and 5 Ca at 2.46 to 2.67 Å", "N2": "1 Fe at 1.71 Å and 5 Ca (2 at 2.49, 1 at 2.51 and 2 at 3.27 Å)", "N3": "6 Ca at 2.36 to 2.44 Å", "N4": "5 Ca at 2.29 to 2.39 Å", "N5": "1 Fe at 1.71 Å and 4 Ca (2 at 2.46, 1 at 2.54 and 1 at 2.57 Å)"}, "shortest_distances_of_other_pairs_Å": {"Ca–Fe": 2.92}, "lowest_mixture_of_other_formulas": [{"formula": "Ca6FeN5", "space_group": "P6_3/mcm", "share_of_atoms": 0.783, "formation_energy_eV_per_atom": -0.953, "structure_is_from": "the Materials Project"}, {"formula": "Ca3FeN3", "space_group": "Cmcm", "share_of_atoms": 0.152, "formation_energy_eV_per_atom": -0.931, "structure_is_by_analogy": true}, {"formula": "CaN2", "space_group": "I4/mmm", "share_of_atoms": 0.065, "formation_energy_eV_per_atom": -0.648, "structure_is_from": "the Materials Project"}], "energy_above_that_mixture_meV_per_atom": 38}, "notes_on_the_results": {"notes": ["DFT reaches this structure both by itself and after a learned potential has taken the relaxation's first steps. No distortion of lower symmetry was looked for, except any that an order of spins or orbitals brings, so the crystal may be unstable against one.", "The crystal's relaxation moved far from the starting structure.", "Through its 2 to 5 N, each Ca shares edges with 0 to 7 Ca and 0 to 1 Fe, and corners with 8 to 11 Ca (Ca–N–Ca 83 to 175°) and 0 to 3 Fe. Through its 3 N, Fe1 shares edges with 3 Ca, and corners with 9 Ca. Through its 3 N, Fe2 shares edges with 3 Ca, and corners with 7 Ca.", "The relaxed crystal is itself among the listed phases, one from Alexandria.", "The magnetic order is undecided, since the lowest states are too close to rank with confidence. Its opposed Fe moments are equal, as in an antiferromagnet, and it counts as ferrimagnetic only because no symmetry relates their sites.", "The gap depends on the order: in r²SCAN and on the same k-points, another state, with a net moment of 4.0 μB per formula unit, has a gap that is 0.06 eV narrower.", "The band gap is direct, at the zone-boundary point k = (0, 1, 0). Both edges of the gap belong to the spin of the positive moments. Here k is in the reciprocal axes of the conventional cell.", "Without a U, the gap in r²SCAN of a compound with moments on an open d shell can be several times too narrow."]}, "run_times": {"relaxation_and_ground_state": ["The learned potential PET-OMat, first guess at the structure, which DFT may not use (23 atoms): 13 s on 4 vCPUs (AMD EPYC).", "r²SCAN single point, 5 runs (23 atoms, spin-polarised): from 13 s (32 k-points) to 57 s (128 k-points) on 16 vCPUs, summing to 3.1 min.", "r²SCAN single point (23 atoms, 24 k-points, spin-polarised): 25 s on 4 vCPUs (AMD EPYC).", "r²SCAN relaxation (23 atoms, 50 k-points, spin-polarised, 8 steps): 6 s on one H100 GPU.", "r²SCAN relaxation (23 atoms, 24 k-points, spin-polarised, 9 steps): 29 s on 16 vCPUs (AMD EPYC).", "r²SCAN single point (23 atoms, 50 k-points, light settings): 29 s on 4 vCPUs (AMD EPYC).", "r²SCAN single point, 18 runs (spin-polarised): from 15 s (23 atoms, 50 k-points, light settings) to 43 s (46 atoms, 48 k-points) on 16 vCPUs (AMD EPYC), summing to 7.9 min.", "r²SCAN single point with band energies (23 atoms, 96 k-points, bands at 108 k-points, spin-polarised): 91 s on 16 vCPUs (AMD EPYC).", "r²SCAN single point with band energies (23 atoms, 96 k-points, bands at 13 k-points, spin-polarised): 99 s on 4 vCPUs (Intel Xeon 6975P-C).", "Together these used 3.6 vCPU-hours and 6 s of an H100."]}}